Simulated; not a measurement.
{"formula": "NaCeTeSe", "space_group": "R3m", "property": "magnetic ground state among collinear orders", "method": {"name": "r²SCAN+rVV10", "program": "dft", "known_error": "On compounds of Ce, Yb and the actinides in our tests, it told rightly whether a magnet has a net moment or is an antiferromagnet in 29 of 41, and gave moments to 30 of 43 that have no magnetic order. Its competing phases and elements may have used any of our builds. Put on one zero, their energies agreed within 0.13 meV per atom in nine of ten, but about one magnetic run in fifty ended in another state."}, "notes": ["The moments are spins alone, and a site's is that within a sphere whose radius is about 0.4 of its atom's shortest bond.", "The values with spin–orbit coupling rest on a further run, with no atom moved and the spins started along c. All the others leave it out. A small change in Ce's spin doesn't show that the coupling matters little.", "r²SCAN leaves the 4f electron of trivalent Ce at the Fermi level, which can make an insulator a metal. A partly filled 4f shell has several states in r²SCAN, and a calculation can end in one that is up to 0.1 eV per atom above the lowest.", "The nearest spins form triangles, whose three spins can't all be opposed. So a non-collinear order, which this search leaves out, may be lower.", "The moment on Ce is the spin alone, without the orbital moment, which opposes the spin and is usually larger."], "caution": "Some of these results are doubtful; see the notes after them.", "values": {"magnetic_order": "antiferromagnetic", "kind_of_order_is_decided_in_this_method": false, "net_moment_μB_per_formula_unit": 0.0, "site_moments_μB": {"Ce": [1.02, -1.02]}, "with_spin_orbit": {"sizes_of_spin_moments_μB": {"Ce": 1.01}}, "without_it_on_the_same_k_points": {"sizes_of_spin_moments_μB": {"Ce": 1.02}}, "list_of_orders": [{"order": "the ground state's order (spins opposed in 2/3 of the Ce–Ce pairs at 4.43 Å and 1/3 at 7.58 Å)", "energy_meV_per_magnetic_atom": -0.6}, {"order": "spins opposed in 2/3 of the Ce–Ce pairs at 4.43 Å and 2/3 at 7.58 Å", "energy_meV_per_magnetic_atom": -0.6}, {"order": "spins opposed in none of the Ce–Ce pairs at 4.43 Å and all at 7.58 Å", "energy_meV_per_magnetic_atom": 0.0}, {"order": "parallel spins", "energy_meV_per_magnetic_atom": 0}]}, "structure": {"cell": {"a": 4.432, "c": 21.392}, "sites": [["Na", "3a", 0, 0, 0], ["Ce", "3a", 0, 0, 0.4889], ["Te", "3a", 0, 0, 0.2441], ["Se", "3a", 0, 0, 0.7498]], "relaxed_in": "r²SCAN+rVV10", "starting_structure": "a calculated one from the Alexandria database"}, "ground_state": {"method": "r²SCAN+rVV10", "program": "dft", "energy_above_hull_meV_per_atom": 11}, "notes_on_the_results": {"notes": ["By their coarse meshes of k-points, the list's energies can be several meV off.", "The lowest orders that were compared lie within 1 meV per magnetic atom of each other, so in this method the crystal would order only below about 10 K, if at all, unless other pairs of spins couple more strongly.", "The magnetic order is undecided, since the lowest states are too close to rank with confidence. One of them has a net moment of 1.0 μB per formula unit, and the values are for another. Spins are opposed in 2/3 of the Ce–Ce pairs at 4.43 Å. The spins form alternating (101) layers, 3.8 Å apart.", "This is the lowest state found from five collinear starts. The list's distances and energies, per Ce, are from rougher runs with fewer k-points, on the structure relaxed from parallel spins. With the full k-points, and relaxed only where that promised a gain, this state lies 0.7 meV per Ce below parallel spins. Relaxing this order promised next to no gain, so its structure is the one to which the parallel start relaxed. The gap depends on the order: in r²SCAN+rVV10 and on the same k-points, another state, with a net moment of 1.0 μB per formula unit, has a gap that is 0.06 eV narrower. The list leaves out the state without moments, which lies at +646.", "Beside the open 4f shell of trivalent Ce, the gap in r²SCAN+rVV10 usually opens at the 4f levels, and one of this size was typically a third of HSE06's in our tests."]}}